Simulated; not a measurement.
{"formula": "Nb2OsPtSn2", "space_group": "I-42d", "property": "Mössbauer parameters", "of": {"nucleus": "119Sn"}, "method": {"name": "r²SCAN", "program": "dft", "known_error": "In our tests its isomer shifts missed 27 measured ones by 0.12 mm/s on average, and its splittings were typically a quarter off, and too large for tin(II)."}, "notes": ["The parameters are for atoms at rest. Velocities are for the γ ray of 23.87 keV. The splitting has the sign of eQVzz, for the excited level's tabulated quadrupole moment Q of −132 mb (Stone, IAEA, INDC(NDS)-0833, 2021).", "The isomer shift is against CaSnO₃ or SnO₂, from the density at the nucleus by a straight line that is fitted to the measured shifts of 27 sites. How well it ranks similar crystals hasn't been tested.", "Spin–orbit coupling is left out, which can move the gradients at and beside Os, Pt and Sn. In our tests it moved some heavy elements' by next to nothing, and Bi's in Bi₂Se₃ by over half.", "Where the asymmetry is near 1, the signs and Vzz's axis say little.", "The remaining notes are on the crystal's structure and ground state.", "In an intermetallic compound, boride, carbide or silicide of a transition metal, the gap in r²SCAN can be too wide as well as too narrow."], "values": {"sites": {"Sn": {"isomer_shift_mm_per_s": 1.39, "quadrupole_splitting_mm_per_s": 0.36, "Vzz_1e21_V_per_m2": -3.96, "asymmetry": 0.82, "Vzz_axis": "at 35° to its shortest bond (to Os)"}}}, "structure": {"cell": {"a": 6.234, "c": 12.439}, "sites": [["Nb", "8d", 0.2405, 0.25, 0.125], ["Os", "4a", 0, 0, 0], ["Pt", "4b", 0, 0, 0.5], ["Sn", "8d", 0.7499, 0.25, 0.125]], "relaxed_in": "r²SCAN", "starting_structure": "a calculated one from the Open Quantum Materials Database"}, "ground_state": {"method": "r²SCAN", "program": "dft", "energy_above_hull_meV_per_atom": 0, "magnetic_order": "none"}, "notes_on_the_results": {"notes": ["By Löwdin's projections, Sn's valence shell holds 1.33 s and 3.00 p electrons, of which the p orbital along the axis of Vzz holds 1.00 electrons, and the two across it 1.00 each on average. These counts move charge from anions to cations, so they compare only between sites with like neighbours, and to about 0.03 electron. In our tests an imbalance of under 0.2 electron followed the gradient poorly. In a few test crystals an s electron was worth about +3.6 mm/s of shift, and a p electron −0.4."]}, "run_times": {"this_property": ["r²SCAN single point with electric field gradients (12 atoms, 147 k-points): 40 s on 4 vCPUs (Intel Xeon).", "r²SCAN single point (12 atoms, 147 k-points): 42 s on 4 vCPUs (Intel Xeon).", "Together these used 5.5 vCPU-minutes."]}}